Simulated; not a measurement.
{"formula": "SrV2O6", "space_group": "Pnma", "property": "band gap under pressure", "method": {"name": "r²SCAN, from cells of slightly less and more volume with the shape and atoms relaxed, at 0 K", "program": "dft", "known_error": "In our tests of r²SCAN on nine mostly stiff crystals without moments, the gap's dE/d ln V was on average 1.0 eV from the measured one and its dE/dP 7 meV per GPa, though a soft crystal's error per GPa can be many times that."}, "notes": ["The remaining notes are on the crystal's structure and ground state.", "In our tests on thirteen oxides of pentavalent V, the gap in r²SCAN was from 13% narrower than the measured one to 30% wider, and more often wider."], "caution": "Some of these results are doubtful; see the notes after them.", "values": {"gap_slope_with_pressure_meV_per_GPa": null, "gap_slope_with_log_volume_eV": null, "least_direct_gap_slope_with_log_volume_eV": 0.76, "hydrostatic_bulk_modulus_GPa": 77.7}, "structure": {"cell": {"a": 9.689, "b": 3.646, "c": 12.715}, "sites": [["Sr", "4c", 0.1338, 0.25, 0.1175], ["V", "4c", 0.0025, 0.25, 0.6324], ["V", "4c", 0.2427, 0.25, 0.4067], ["O", "4c", 0.0336, 0.25, 0.404], ["O", "4c", 0.1711, 0.25, 0.608], ["O", "4c", 0.2817, 0.25, 0.2842], ["O", "4c", 0.3078, 0.25, 0.9307], ["O", "4c", 0.3927, 0.25, 0.4751], ["O", "4c", 0.4744, 0.25, 0.7401]], "relaxed_in": "r²SCAN", "starting_structure": "a measured one from the Crystallography Open Database"}, "ground_state": {"method": "r²SCAN", "program": "dft", "energy_above_hull_meV_per_atom": 0, "band_gap_eV": 3.09, "magnetic_order": "none"}, "notes_on_the_results": {"notes": ["With 2% less and more volume (steps of 0.02 in ln V), and the shape and atoms relaxed, the pressure changes by +1.68 and −1.43 GPa, which is a bulk modulus of 77.7 GPa. Each 1% of volume changes a by 0.21%, b by 0.14% and c by 0.65%.", "The r²SCAN gap changes by −11 meV when squeezed and by +1 meV when stretched. Those make no single slope, as the top of the valence bands moves to another k-point when squeezed. The squeezed side alone gives a dE/d ln V of 0.57 eV and the stretched side 0.06, and neither counts as a result.", "The least direct gap changes by −15 meV when squeezed and by +15 meV when stretched, so its dE/d ln V is 0.76 eV and its dE/dP is −9.8 meV per GPa.", "A slope of under 1 eV in the volume is within the method's error, so even its sign is unsure."]}, "run_times": {"this_property": ["r²SCAN relaxation in a fixed cell, 6 runs (36 atoms, 84 k-points): from 27 s (3 steps) to 4.0 min (9 steps) on 16 vCPUs (AMD EPYC), summing to 11 min.", "r²SCAN single point with band energies, 3 runs (36 atoms, 20 k-points): from 23 s to 29 s (both of those: bands at 31 k-points) on 16 vCPUs (AMD EPYC), summing to 78 s.", "Together these used 3.2 vCPU-hours."]}}